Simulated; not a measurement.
{"formula": "KCeSeS", "space_group": "R3m", "property": "relaxed structure and formation energy", "method": {"name": "r²SCAN+rVV10", "program": "dft"}, "notes": ["A learned potential took the relaxation's first steps, and DFT finished it. No distortion of lower symmetry was looked for, except any that an order of spins or orbitals brings, so the crystal may be unstable against one.", "The hull is built from a list of measured and predicted phases of these elements, in the same method. Most of those were relaxed by a learned potential and then loosely by DFT, which in a few left the potential's cell as it was.", "The formation energy is relative to bcc K, fcc Ce, trigonal Se and orthorhombic S₈.", "Our list of phases has no other structure of this formula, so none was compared.", "r²SCAN leaves the 4f electron of trivalent Ce at the Fermi level, which can make an insulator a metal. A partly filled 4f shell has several states in r²SCAN, and a calculation can end in one that is up to 0.1 eV per atom above the lowest.", "r²SCAN+rVV10 can choose the wrong magnetic order, or give one to a crystal that really has none.", "The moment on Ce is the spin alone, without the orbital moment, which opposes the spin and is usually larger."], "caution": "Some of these results are doubtful; see the notes after them.", "structure": {"cell": {"a": 4.253, "c": 22.896}, "sites": [["K", "3a", 0, 0, 0], ["Ce", "3a", 0, 0, 0.1649], ["Se", "3a", 0, 0, 0.572], ["S", "3a", 0, 0, 0.7657]], "relaxed_in": "r²SCAN+rVV10", "before_relaxation": {"source": "a calculated one from the Alexandria database", "space_group": "R3m", "cell": {"a": 4.259, "c": 23.217}, "sites": [["K", "3a", 0, 0, 0], ["Ce", "3a", 0, 0, 0.1653], ["Se", "3a", 0, 0, 0.5715], ["S", "3a", 0, 0, 0.7678]]}}, "values": {"formation_energy_eV_per_atom": -2.041, "energy_above_hull_meV_per_atom": 45, "cohesive_energy_eV_per_atom": 4.8, "band_gap_eV": 0.91, "gap_is_direct": true, "least_direct_gap_eV": 0.91, "density_g_per_cm3": 4.03, "volume_Å3_per_atom": 29.89, "magnetic_order": "ferromagnetic", "kind_of_order_is_decided_in_this_method": false, "net_moment_μB_per_formula_unit": 1.0, "dimensions_of_bonding": 3, "is_polar": true, "nearest_neighbours_Å": {"Ce–S": 2.88, "Ce–Se": 2.98, "K–Se": 3.28}, "neighbours": {"K": "3 Se at 3.28 Å and 3 S at 3.34 Å [KSe₃S₃ trigonal prism]", "Ce": "3 S at 2.88 Å and 3 Se at 2.98 Å [CeS₃Se₃ octahedron, angles 87 to 95°]", "Se": "3 Ce at 2.98 Å and 3 K at 3.28 Å", "S": "3 Ce at 2.88 Å and 3 K at 3.34 Å"}, "shortest_distances_of_other_pairs_Å": {"K–Ce": 3.77}, "lowest_mixture_of_other_formulas": [{"formula": "KCeS2", "space_group": "R-3m", "share_of_atoms": 0.5, "formation_energy_eV_per_atom": -2.144, "structure_is_from": "the Materials Project"}, {"formula": "KCeSe2", "space_group": "R-3m", "share_of_atoms": 0.5, "formation_energy_eV_per_atom": -2.028, "structure_is_by_analogy": true}], "energy_above_that_mixture_meV_per_atom": 45}, "notes_on_the_results": {"notes": ["The lowest orders that were compared lie within 1 meV per magnetic atom of each other, so in this method the crystal would order only below about 10 K, if at all, unless other pairs of spins couple more strongly.", "Through its 3 Se and 3 S, Ce shares edges with 6 Ce. That count leaves out K.", "The magnetic order is undecided, since the lowest states are too close to rank with confidence.", "The band gap is direct, at a point near k = (0.26, 0.37, 1). Both edges of the gap belong to the majority spin. The valence bands are as high at a point near k = (0.33, 0.33, 0), to within 0.01 eV. Here k is in the reciprocal axes of the conventional cell.", "Beside the open 4f shell of trivalent Ce, the gap in r²SCAN+rVV10 usually opens at the 4f levels, and one of this size was typically a third of HSE06's in our tests."], "on_the_method": {"known_error": "On compounds with a large volume per atom in our tests, it missed measured formation enthalpies by 0.06 eV per atom and volumes by 1.7% on average. Its competing phases and elements may have used any of our builds. Put on one zero, their energies agreed within 0.13 meV per atom in nine of ten, but about one magnetic run in fifty ended in another state."}}, "run_times": {"relaxation_and_ground_state": ["The learned potential PET-MAD, first guess at the structure, which DFT may not use (4 atoms): 8 s on 4 vCPUs (Intel Xeon).", "r²SCAN+rVV10 single point, 7 runs (spin-polarised): from 36 s (4 atoms, 196 k-points, light settings) to 81 s (8 atoms, 196 k-points) on 4 vCPUs (Intel Xeon), summing to 6.3 min.", "r²SCAN+rVV10 single point, 6 runs (spin-polarised, light settings): from 13 s (8 atoms, 100 k-points) to 77 s (16 atoms, 64 k-points) on 16 vCPUs, summing to 3.8 min.", "r²SCAN+rVV10 relaxation (4 atoms, 196 k-points, spin-polarised, 6 steps): 2.0 min on 4 vCPUs (Intel Xeon).", "r²SCAN+rVV10 single point (4 atoms, 196 k-points, light settings): 10 s on 4 vCPUs (Intel Xeon).", "r²SCAN+rVV10 single point with band energies (4 atoms, 392 k-points, bands at 152 k-points, spin-polarised): 37 s on 16 vCPUs (Intel Xeon).", "r²SCAN+rVV10 single point with band energies (4 atoms, 392 k-points, bands at 23 k-points, spin-polarised): 86 s on 4 vCPUs (Intel Xeon).", "Together these used 1.8 vCPU-hours."]}}